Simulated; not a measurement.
{"formula": "La5PtSe4", "space_group": "I4/mmm", "property": "electron–phonon coupling and superconductivity", "method": {"name": "Harmonic phonons and their coupling to the electrons by linear response in PBEsol, with spin–orbit coupling, and then the isotropic Eliashberg equations, with an assumed μ* of 0.13, the conventional value (arXiv:cond-mat/9604124), which we take at the phonons' root mean square energy", "program": "dft", "known_error": "In our tests on 11 heavy superconductors it gave 0.4 to 3.4 times the measured transition temperatures, and typically 0.8 times."}, "notes": ["The mesh of phonons stands for a supercell 13 Å wide. The electrons' smearing of 0.4 eV, with which the phonons were calculated, can hide a weak charge-density wave. For the sums over the Fermi surface, the phonons and their coupling were interpolated onto a much denser mesh.", "A transition temperature of zero means that none was found down to 0.1 K.", "It's in PBEsol since we don't run r²SCAN's linear response with spin–orbit coupling."], "caution": "Some of these results are doubtful; see the notes after them.", "structure": {"cell": {"a": 4.299, "c": 30.331}, "sites": [["La", "2a", 0, 0, 0], ["La", "4e", 0, 0, 0.2018], ["La", "4e", 0, 0, 0.4025], ["Pt", "2b", 0, 0, 0.5], ["Se", "4e", 0, 0, 0.1012], ["Se", "4e", 0, 0, 0.3023]], "relaxed_in": "r²SCAN+rVV10", "starting_structure": "a calculated one from the Alexandria database"}, "values": {"electron_phonon_coupling_lambda": 0.32, "lambda_by_the_element_that_moves": {"La": 0.19, "Pt": 0.06, "Se": 0.07}, "three_lowest_branches_share_of_lambda_percent": 32, "most_strongly_coupled_share_of_the_zone_that_gives_half_of_lambda_percent": 43, "superconducting_temperature_K": 0.0, "superconducting_temperature_at_other_mu_star_K": {"0.10": 0, "0.16": 0}, "superconducting_temperature_anisotropic_K": 0.0, "sommerfeld_coefficient_with_phonon_enhancement_mJ_per_K2_per_mol_of_formula_units": 16, "states_of_both_spins_at_fermi_level_per_eV_per_atom": 0.53, "plasma_energy_eV": 3.0, "root_mean_square_fermi_speed_1e6_m_per_s": 0.43, "coupling_weighted_logarithmic_mean_phonon_energy_meV": 9.6, "coupling_weighted_root_mean_square_phonon_energy_meV": 12, "lambda_times_mean_square_phonon_energy_meV2": 44, "phonon_energy_below_which_half_of_lambda_lies_meV": 9.8, "highest_phonon_energy_meV": 23}, "ground_state": {"method": "r²SCAN+rVV10", "program": "dft", "energy_above_hull_meV_per_atom": 26, "magnetic_order": "none"}, "notes_on_the_results": {"notes": ["The values aren't for the structure given, but for the one to which it relaxes again in PBEsol without dispersion forces or spin–orbit coupling, where its volume is 3.0% smaller.", "The density of states is averaged over much less than 0.1 eV, and a mean over that range differs from it.", "With an eighth of the points on the mesh for the Fermi surface, λ comes out within 1%. The full mesh's density of states is within 3% of the converged one. The phonons' own mesh wasn't refined. The phonons were calculated directly at none of the wavevectors that would double the primitive cell, so an instability there could be missed."]}, "run_times": {"this_property": ["PBEsol single point, 2 runs (10 atoms): 10 s (49 k-points) and 22 s (324 k-points) on 4 vCPUs (Intel Xeon).", "PBEsol relaxation (10 atoms, 144 k-points, 5 steps): 25 s on 4 vCPUs (Intel Xeon).", "PBEsol+SOC DFPT electron–phonon coupling with its ground state, Boltzmann resistivity and Eliashberg equations (10 atoms, 243 k-points, 9-point q-mesh, 4,608-point fine k- and q-mesh): 2.2 h on 60 vCPUs (Intel Xeon).", "Together these used 131 vCPU-hours."]}}